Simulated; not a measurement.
{"formula": "HfMn6Sn6", "space_group": "P6/mmm", "property": "pair of antisites", "of": {"defect": "Hf and Sn on each other's sites", "charge": 0}, "method": {"name": "r²SCAN supercell, relaxed in a fixed cell", "program": "dft", "known_error": "It wasn't checked against measurement; in our tests larger cells changed it by up to 0.52 eV, and may change it by more where the two atoms aren't neighbours or leave their sites."}, "notes": ["Two nearby atoms of unlike elements, from among Hf, Mn and Sn, were exchanged in an antiferromagnetic supercell of 78 atoms that repeats every 9.6 Å, and all atoms were relaxed in the fixed cell.", "An element's sites are numbered in the order in which the structure lists them.", "The values leave out spin–orbit coupling.", "The remaining notes are on the crystal's structure and ground state.", "r²SCAN can give a metal moments that are too large, or that the real one lacks, and can choose the wrong order.", "r²SCAN's large moments on Mn made several metals' volumes over 5% too large in our tests."], "values": {"energy_to_exchange_two_nearby_atoms_eV": 1.28}, "structure": {"cell": {"a": 5.544, "c": 9.123}, "sites": [["Hf", "1a", 0, 0, 0], ["Mn", "6i", 0.5, 0, 0.2449], ["Sn", "2c", "1/3", "2/3", 0], ["Sn", "2d", "1/3", "2/3", 0.5], ["Sn", "2e", 0, 0, 0.3279]], "relaxed_in": "r²SCAN", "starting_structure": "a calculated one from the Materials Project"}, "ground_state": {"method": "r²SCAN", "program": "dft", "energy_above_hull_meV_per_atom": 13, "magnetic_order": "antiferromagnetic"}, "notes_on_the_results": {"notes": ["The cheapest pair is Hf–Sn3 (2.99 Å), whose exchange takes 1.28 eV.", "The mean distance to the atoms that were nearest to each site goes from 3.15 to 3.28 Å with Sn on Hf's site (7 Sn and 1 Hf, which end at 2.83 to 3.41 Å) and from 2.92 to 3.01 Å with Hf on Sn3's site (2 Sn and 6 Mn, which end at 2.83 to 3.06 Å). Those atoms are each site's nearest before the swap, and needn't be so afterwards. The distances that shorten by 0.4 Å or more, to under 3.6 Å, are 6 Mn–Sn from 3.56 to 3.06 Å. In all, 2 Sn and 1 Hf move by 0.7 to 0.8 Å.", "The exchanged atoms' moments: Hf +0.3 μB, against +0.0 on its own site. Each is counted in a sphere whose size follows the atom's shortest bond, so part of a change can come from that. It has a net moment of 1.19 μB.", "A learned potential (PET-OMat) gave DFT its first guesses, and found no other low minimum by pushing the atoms around this pair, leaving aside any in which it goes back. Also relaxed: Hf–Mn (3.56 Å), at the same energy; Mn–Sn2 (2.82 Å), 0.36 eV higher; Mn–Sn1 (2.75 Å), 0.44 eV higher; Hf–Sn2 (5.57 Å), 0.47 eV higher; Mn–Sn3 (2.87 Å), 0.65 eV higher; Hf–Sn1 (3.20 Å), 0.87 eV higher. Part of that comparison is only on the relaxation's coarser k-points."]}, "run_times": {"this_property": ["The learned potential PET-OMat, relaxations of a supercell with an antisite pair (78 atoms, 7 defect positions): 52 s on 16 vCPUs (AMD EPYC).", "r²SCAN relaxation in a fixed cell, 8 runs (78 atoms, 18 k-points, spin-polarised): from 3.3 min (5 steps) to 9.7 min (6 steps) on 16 vCPUs, summing to 44 min.", "r²SCAN single point, 6 runs (spin-polarised): from 51 s (26 atoms, 432 k-points) to 3.6 min (78 atoms, 144 k-points) on 16 vCPUs, summing to 16 min.", "r²SCAN single point (26 atoms, 54 k-points, spin-polarised): 57 s on 4 vCPUs (Intel Xeon).", "r²SCAN single point (78 atoms, 144 k-points, spin-polarised): 13 min on 32 vCPUs (Intel Xeon).", "Together these used 23 vCPU-hours.", "Its runs, timed or not, include those on the perfect crystal."]}}